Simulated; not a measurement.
{"formula": "CoNi15Ge4", "space_group": "P4/mmm", "property": "Bader charges", "method": {"name": "r²SCAN, with Bader's analysis of the density", "program": "our DFT code", "known_error": "In our tests on over 100 crystals, our DFT code's and VASP's mean charges of an element differed by 0.01 e in the median, and by about 0.3 e at most, in perchlorates, where our DFT code's match a calculation with all the electrons."}, "notes": ["A Bader charge is not an oxidation state: in a salt it's usually smaller, and in an alloy it also counts how the atoms share the space.", "Our own script averages the atoms' charges, and gives any maximum of the density on a bond between two like atoms of a non-metal or metalloid to those atoms.", "Electrons between the atoms, as in an electride, count as an atom's unless the density has a maximum there.", "The remaining notes are on the crystal's structure and ground state.", "r²SCAN puts the magnetic metals Cr, Fe and Co too low in energy beside many of their compounds, so one that has been made can seem unstable, most of all where that element is among its competing phases.", "r²SCAN can give a metal moments that are too large, or that the real one lacks, and can choose the wrong order."], "caution": "The crystal's structure or ground state is in some doubt; see the notes after the results.", "structure": {"cell": {"a": 3.526, "c": 17.631}, "sites": [["Co", "1a", 0, 0, 0], ["Ni", "1c", 0.5, 0.5, 0], ["Ni", "2e", 0, 0.5, 0.5], ["Ni", "2h", 0.5, 0.5, 0.1991], ["Ni", "2h", 0.5, 0.5, 0.3996], ["Ni", "4i", 0, 0.5, 0.0978], ["Ni", "4i", 0, 0.5, 0.2992], ["Ge", "2g", 0, 0, 0.199], ["Ge", "2g", 0, 0, 0.3996]], "relaxed_in": "r²SCAN", "starting_structure": "a calculated one from the Alexandria database"}, "values": {"mean_charges_e": {"Co": 0.27, "Ni": -0.07, "Ge": 0.21}, "mean_basin_volumes_Å3": {"Co": 10.4, "Ni": 10.6, "Ge": 12.3}}, "ground_state": {"method": "r²SCAN", "program": "our DFT code", "energy_above_hull_meV_per_atom": 13, "magnetic_order": "ferromagnetic", "kind_of_order_is_decided_in_this_method": false}, "notes_on_the_results": {"notes": ["The remaining notes are on the crystal's structure and ground state.", "The magnetic order is undecided, since the lowest states are too close to rank with confidence."]}, "run_times": {"this_property": ["Our DFT code, r²SCAN single point with Bader charges (20 atoms, 968 k-points, spin-polarised): 6.9 min on 16 vCPUs (Intel Xeon)."]}}